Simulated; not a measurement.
{"material": "amorphous Ga₁₂Te₈₈", "family": "selector and phase-change alloys", "design": {"base": "Te", "second": "Ga", "second_percent": 12, "third": null, "third_percent": 0, "fourth": null, "fourth_percent": 0}, "nominal_atomic_percent": {"Ga": 12.0, "Te": 88.0}, "method": "One cell of this glass. A learned potential (a NEP) made a melt of about 100 atoms at 1400 K. The DFT code then cooled it on r²SCAN+rVV10's own forces, from 1200 to 300 K at 14 K/ps under 0.3 GPa, at Γ, with large-core PAW datasets, a cutoff of 300 eV, a smearing of 0.15 eV, steps of 12 fs and a loose convergence of the electrons. It then relaxed the atoms and the volume at 0 K, with its usual datasets. One cell's values scatter about the glass's. The load was chosen to bring six trial glasses near their measured densities when a learned potential cooled them. So fast a quench leaves more disorder than a real glass has, and the composition may really crystallise or unmix. The DFT code calculated the cells in r²SCAN+rVV10 at Γ, without spin. A cell counts as relaxed if no force is over 0.15 eV/Å. A learned potential proposes how the ions follow a strain or a field, and directions in which it slides are pinned. That can leave one cell's modulus a fifth too high. The moduli are Voigt's averages, an upper bound. Neighbours are counted within 0.4 Å of the sum of their covalent radii but not across four-membered rings, and their means are over the atoms. The mean bond length averages each kind of bond's median. The formation energy is from the elements' crystals, in the same build and at the same cutoff but on their own k-meshes, with no correction. The electrons' responses are plain r²SCAN's. ε∞ and the Born charges are by perturbation theory, on a shifted 2×2×2 mesh. The spectrum is the DFT code's, of independent electrons on a 2×2×2 mesh, with the empty bands raised by HSE06's shift. Tauc's line is fitted where α is 100,000 to 400,000 per cm. The index is at 1550 nm, from that spectrum alone. The index leaves out the defects' absorption, below the Tauc gap or under 0.25 eV in r²SCAN. A nearly gapless cell's index can be a fifth from the others'. In plain r²SCAN this cell's gap is 0.64 eV at Γ, but 0.58 eV on the spectrum's mesh, so a gap at Γ overstates its band gap.", "check_against_measurements": "None of these values has been checked against measurements.", "atoms_in_the_cell": {"Ga": 12, "Te": 88}, "density_g_per_cm3": 5.391, "youngs_modulus_gpa": null, "mean_coordination": 2.56, "mean_bond_length_angstrom": 2.77, "formation_energy_ev_per_atom": -0.003, "static_dielectric_constant": 31.364, "refractive_index": 4.199, "tauc_gap_ev": 0.77, "bulk_modulus_gpa": null, "shear_modulus_gpa": null, "electronic_dielectric_constant": 15.071, "hse06_gap_between_levels_at_gamma_ev": 0.93, "failures": [], "structure_relaxed_by_dft": {"cubic_cell_side_angstrom": 15.49, "positions_angstrom": {"Ga": [[12.118, 8.743, 5.82], [3.154, 2.083, 11.716], [6.326, 3.826, 9.97], [11.272, 1.047, 7.886], [2.696, 5.327, 14.471], [2.434, 10.275, 3.271], [12.381, 12.392, 7.131], [13.923, 15.395, 5.251], [4.549, 7.616, 1.469], [1.377, 12.393, 15.383], [8.766, 9.287, 5.965], [0.439, 15.372, 13.009]], "Te": [[4.992, 11.85, 0.126], [10.825, 12.75, 4.977], [14.139, 4.812, 1.58], [9.664, 11.75, 1.314], [13.109, 2.358, 4.697], [10.213, 4.238, 12.049], [12.41, 8.304, 15.124], [14.398, 7.254, 2.826], [3.114, 13.592, 1.423], [10.087, 6.895, 2.594], [13.972, 10.533, 6.172], [1.694, 2.003, 1.643], [6.779, 0.414, 13.372], [0.59, 3.398, 3.743], [12.165, 1.281, 11.396], [10.348, 8.08, 7.684], [7.815, 11.628, 6.386], [7.653, 12.839, 2.879], [7.046, 4.144, 4.496], [10.499, 1.989, 5.561], [3.896, 3.989, 0.827], [4.77, 5.275, 8.417], [3.378, 4.762, 11.939], [8.957, 5.754, 6.091], [6.378, 5.072, 12.291], [2.777, 0.736, 13.899], [11.135, 11.801, 13.064], [7.009, 15.018, 0.628], [0.222, 11.559, 11.63], [5.974, 7.764, 8.811], [3.162, 6.027, 2.984], [14.285, 1.953, 13.019], [6.559, 2.11, 6.366], [3.142, 7.932, 14.685], [13.284, 14.79, 7.754], [11.701, 11.196, 9.321], [0.116, 4.409, 7.707], [8.429, 3.208, 8.461], [2.36, 11.861, 5.394], [1.39, 10.569, 9.152], [0.67, 14.274, 10.641], [2.284, 3.974, 6.013], [1.032, 15.192, 5.177], [10.012, 7.017, 11.774], [15.057, 7.1, 7.809], [6.537, 6.12, 0.707], [0.978, 7.634, 10.315], [10.273, 3.457, 1.064], [5.017, 1.349, 3.73], [11.687, 1.037, 1.58], [11.422, 15.326, 14.668], [12.533, 2.97, 9.223], [4.9, 13.787, 13.08], [9.093, 14.948, 4.232], [12.566, 7.707, 12.399], [3.423, 14.076, 8.633], [13.181, 6.436, 5.198], [5.698, 14.321, 7.058], [1.896, 8.06, 4.668], [2.542, 11.373, 13.276], [13.032, 11.052, 14.886], [0.433, 14.9, 2.466], [10.403, 9.414, 3.785], [0.046, 5.322, 14.08], [4.605, 14.138, 4.513], [5.339, 1.386, 10.369], [0.344, 8.148, 15.255], [1.301, 1.74, 9.842], [3.581, 2.043, 8.075], [6.987, 11.835, 12.369], [4.952, 10.015, 2.458], [6.365, 9.264, 13.097], [6.911, 7.532, 5.534], [0.412, 5.01, 11.261], [12.162, 4.81, 15.062], [14.853, 13.925, 14.892], [9.066, 0.508, 9.211], [13.014, 13.707, 3.423], [3.952, 11.484, 9.639], [8.302, 3.698, 13.982], [0.447, 10.532, 1.547], [3.372, 9.539, 6.647], [4.561, 8.48, 11.143], [7.534, 1.737, 2.481], [9.689, 12.876, 10.066], [7.418, 11.488, 9.139], [9.282, 13.437, 14.596], [8.845, 7.615, 0.271]]}}, "notes_on_the_results": {"why_null": "Values of youngs_modulus_gpa, bulk_modulus_gpa and shear_modulus_gpa that aren't known to be sound are left out."}, "run_times": ["melt and quench on a learned NEP in LAMMPS, and an anneal on PET-MAD-S 1.6, of which only 4 hot melts are used here, 6 runs (100 atoms): 966 to 1,057 s each on 4 vCPUs (AMD EPYC).", "r²SCAN+rVV10 dynamics in the DFT code, for one of a quench's four stages, 16 runs (100 atoms): 153 to 237 s each on one H100.", "r²SCAN+rVV10 relaxation, 4 runs (100 atoms): 172 to 273 s each on 8 vCPUs (AMD EPYC).", "r²SCAN optical spectrum and HSE06 levels in the DFT code, 4 runs (100 atoms): 355 to 518 s each on 16 vCPUs (Intel Xeon).", "r²SCAN+rVV10 elastic constants in the DFT code, with the ions' moves proposed by the learned potential PET-MAD-S 1.6, 4 runs (100 atoms): 226 to 382 s each on 16 vCPUs (AMD EPYC, Intel Xeon).", "r²SCAN response to a field in the DFT code, 4 runs (100 atoms): 23 to 36 s each on one H100.", "r²SCAN+rVV10 force constants in the DFT code, along moves proposed by the learned potential PET-MAD-S 1.6, 4 runs (100 atoms): 139 to 297 s each on 16 vCPUs (AMD EPYC, Intel Xeon)."]}